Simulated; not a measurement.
{"formula": "Ta2Pd9Te", "space_group": "P4/mmm", "property": "relaxed structure and formation energy", "method": {"name": "r²SCAN", "program": "dft", "known_error": "On alloys and other crystals with few anions or none in our tests, it missed measured formation enthalpies by 0.05 eV per atom and volumes by 1.5% on average. Its competing phases and elements may have used any of our builds. Put on one zero, their energies agreed within 0.13 meV per atom in nine of ten, but about one magnetic run in fifty ended in another state."}, "notes": ["A learned potential took the relaxation's first steps, and DFT finished it. No distortion of lower symmetry was looked for, except any that an order of spins or orbitals brings, so the crystal may be unstable against one.", "The values with spin–orbit coupling rest on a further run, with no atom moved. All the others leave it out.", "The hull is built from a list of measured and predicted phases of these elements, in the same method. Most of those were relaxed by a learned potential and then loosely by DFT, which in a few left the potential's cell as it was.", "In our tests the cohesive energies of 22 transition metals missed by 0.4 eV per atom on average, and a compound carries its elements' errors in proportion.", "The states at the Fermi level are averaged over about 0.1 eV.", "A label such as Pd1 counts that element's sites, in the structure's order.", "Our list of phases has no other structure of this formula, so none was compared."], "values": {"formation_energy_eV_per_atom": -0.387, "energy_above_hull_meV_per_atom": 47, "cohesive_energy_eV_per_atom": 4.98, "band_gap_eV": 0.0, "states_at_fermi_level_per_eV_per_atom": 0.2, "unenhanced_sommerfeld_coefficient_mJ_per_K2_per_mol_of_atoms": 0.48, "density_g_per_cm3": 12.56, "volume_Å3_per_atom": 15.95, "magnetic_order": "none", "formation_energy_with_spin_orbit_eV_per_atom": -0.384, "band_gap_with_spin_orbit_eV": 0.0, "states_at_fermi_level_with_spin_orbit_per_eV_per_atom": 0.22, "dimensions_of_bonding": 3, "is_polar": false, "nearest_neighbours_Å": {"Ta–Pd": 2.66, "Pd–Pd": 2.75, "Pd–Te": 2.8}, "neighbours": {"Ta": "12 Pd (4 at 2.66, 4 at 2.80 and 4 at 2.85 Å) [cuboctahedron]", "Pd1": "4 Te at 2.80 Å and 8 Pd at 3.03 Å", "Pd2": "8 Pd (4 at 2.75 and 4 at 2.80 Å) and 4 Ta at 2.85 Å [cuboctahedron]", "Pd3": "8 Pd at 2.75 Å and 4 Ta at 2.80 Å [cuboctahedron]", "Pd4": "2 Ta at 2.66 Å, 8 Pd (2 at 2.75, 4 at 2.80 and 2 at 3.03 Å) and 2 Te at 3.03 Å", "Te": "12 Pd (4 at 2.80 and 8 at 3.03 Å) [TePd₁₂ cuboctahedron]"}, "shortest_distances_of_other_pairs_Å": {"Ta–Ta": 3.95}, "lowest_mixture_of_other_formulas": [{"formula": "TaPd3", "space_group": "I4/mmm", "share_of_atoms": 0.417, "formation_energy_eV_per_atom": -0.481, "structure_is_from": "the Materials Project"}, {"formula": "TaPd5", "space_group": "Cmmm", "share_of_atoms": 0.375, "formation_energy_eV_per_atom": -0.4, "structure_is_from": "Alexandria"}, {"formula": "Pd3Te2", "space_group": "R32", "share_of_atoms": 0.208, "formation_energy_eV_per_atom": -0.398, "structure_is_from": "OQMD"}], "energy_above_that_mixture_meV_per_atom": 47}, "structure": {"cell": {"a": 3.954, "c": 12.237}, "sites": [["Ta", "2g", 0, 0, 0.3326], ["Pd", "1c", 0.5, 0.5, 0], ["Pd", "2e", 0, 0.5, 0.5], ["Pd", "2h", 0.5, 0.5, 0.3444], ["Pd", "4i", 0, 0.5, 0.1877], ["Te", "1a", 0, 0, 0]], "relaxed_in": "r²SCAN", "before_relaxation": {"source": "a calculated one from the Alexandria database", "space_group": "P4/mmm", "cell": {"a": 3.989, "c": 12.308}, "sites": [["Ta", "2g", 0, 0, 0.3321], ["Pd", "1c", 0.5, 0.5, 0], ["Pd", "2e", 0, 0.5, 0.5], ["Pd", "2h", 0.5, 0.5, 0.3434], ["Pd", "4i", 0, 0.5, 0.1864], ["Te", "1a", 0, 0, 0]]}}, "notes_on_the_results": {"notes": ["Through its 4 Te, Pd1 shares edges with 12 Pd, and corners with 20 Pd (Pd–Te–Pd 117 to 180°). Through its 2 Te, Pd4 shares edges with 3 Pd, and corners with 16 Pd (Pd–Te–Pd 55 to 180°). That count leaves out Ta.", "The formation energy is relative to bcc Ta, fcc Pd (ferromagnetic in r²SCAN, unlike the real metal; the moments lower that metal by about 10 meV per Pd atom) and trigonal Te.", "No lower state came from starting with parallel or opposed spins."]}, "run_times": {"relaxation_and_ground_state": ["The learned potential PET-MAD, first guess at the structure, which DFT may not use (12 atoms): 10 s on 4 vCPUs (AMD EPYC).", "r²SCAN single point, 9 runs (12 atoms): from 7 s (243 k-points, light settings) to 37 s (486 k-points) on 4 vCPUs, summing to 2.3 min.", "r²SCAN single point, 3 runs (24 atoms, spin-polarised, light settings): from 13 s (100 k-points) to 30 s (128 k-points) on 16 vCPUs (AMD EPYC), summing to 60 s.", "r²SCAN relaxation (12 atoms, 196 k-points, 5 steps): 9 s on 16 vCPUs (AMD EPYC).", "r²SCAN single point with band energies (12 atoms, 256 k-points, bands at 126 k-points): 8 s on 16 vCPUs (AMD EPYC).", "r²SCAN single point with density of states (12 atoms, 128 k-points, 1,024-point k-mesh for the density of states): 14 s on 16 vCPUs (AMD EPYC).", "r²SCAN+SOC single point with density of states (12 atoms, 128 k-points, 1,024-point k-mesh for the density of states): 27 s on 16 vCPUs (AMD EPYC).", "Together these used 41 vCPU-minutes."]}}